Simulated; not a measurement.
{"formula": "NbAl3", "space_group": "I4/mmm", "property": "surface energy and work function", "of": {"face": "(0 0 1)", "terminations": ["NbAl, with 2 Al at 2.14 Å beneath it as cut", "2 Al, with NbAl at 2.14 Å beneath it as cut"]}, "method": {"name": "r²SCAN on a slab", "program": "dft", "known_error": "In our r²SCAN tests, work functions were 0.2 eV too low on average and up to 0.7 (37 faces of 16 crystals), and five elements' mean surface energies within 21% of measurement; compounds' are untested."}, "notes": ["The surface stress is rough: in our test on one face of a metal, it went from 0.8 to 1.9 N/m with the mesh and the thickness.", "The cut breaks 27.2 Al–Al (2.88 Å) and 27.2 Nb–Al (2.88 Å) bonds per nm², for the two new faces together.", "The slab's two sides differ, so its energy and stress are their means, and any pair of numbers is in the order of the terminations.", "The slab is bare and stoichiometric. A learned potential (PET-OMat) chose its cut and starting positions, from which r²SCAN relaxed it, with its middle held. A reconstruction may have been missed, and no other thickness was tried."], "structure": {"cell": {"a": 3.834, "c": 8.577}, "sites": [["Nb", "2a", 0, 0, 0], ["Al", "2b", 0, 0, 0.5], ["Al", "4d", 0, 0.5, 0.25]], "relaxed_in": "r²SCAN", "starting_structure": "a calculated one from the Materials Project", "slab": {"atoms": 16, "thickness_A": 17.2, "surface_cell": {"a": 3.83, "b": 3.83, "gamma": 90.0}}}, "values": {"mean_surface_energy_J_per_m2": 2.26, "work_function_eV": [4.55, 4.27], "mean_tensile_surface_stress_averaged_over_directions_N_per_m": 1.7, "outer_atoms_move_out_from_slab_middle_A": [{"Nb": -0.04, "Al": 0.22}, {"Al": -0.01}]}, "ground_state": {"method": "r²SCAN", "program": "dft", "energy_above_hull_meV_per_atom": 0, "magnetic_order": "none"}, "run_times": {"this_property": ["The learned potential PET-OMat, screening and relaxations of candidate slabs, 3 runs (at most 112 atoms): from 21 s (1 face) to 87 s (13 faces) on 16 vCPUs (AMD EPYC), summing to 2.2 min.", "r²SCAN relaxation in a fixed cell, 4 runs (cell with vacuum): from 38 s (16 atoms, 100 k-points, 5 steps) to 85 s (16 atoms, 100 k-points, 6 steps) on 16 vCPUs (AMD EPYC), summing to 4.3 min.", "r²SCAN single point, 4 runs: from 19 s (16 atoms, 225 k-points, cell with vacuum) to 39 s (32 atoms, 88 k-points, cell with vacuum) on 16 vCPUs (AMD EPYC), summing to 1.7 min.", "r²SCAN single point, 4 runs: from 9 s (4 atoms, 3,600 k-points) to 31 s (16 atoms, 225 k-points, cell with vacuum) on 4 vCPUs, summing to 90 s.", "Together these used 2.3 vCPU-hours.", "These runs were for 4 cuts of its faces together."]}}